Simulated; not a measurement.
{"formula": "SrPu4O12", "space_group": "C2/m", "property": "relaxed structure and formation energy", "method": {"name": "r²SCAN+U (U = 1 eV on Pu)", "program": "dft", "known_error": "On 18 oxides and halides of Np and Pu in our tests, each left out of the fit of its elements' energies, it missed measured formation enthalpies by 0.04 eV per atom on average, but, partly against estimated enthalpies, it put some halides 0.05 to 0.27 too low."}, "notes": ["A learned potential took the relaxation's first steps, and DFT finished it. No distortion of lower symmetry was looked for, except any that an order of spins or orbitals brings, so the crystal may be unstable against one.", "The values with spin–orbit coupling rest on a further run, with no atom moved and the spins started along c. All the others leave it out.", "The hull is built from a list of measured and predicted phases of these elements, in the same method. Most of those were relaxed by a learned potential and then loosely by DFT, which in a few left the potential's cell as it was.", "The energies of the metals with a U, and of O₂, F₂ and Cl₂, each have a shift that is fitted to measured formation enthalpies.", "The density takes Pu's mass number as 244.", "A label such as Pu1 counts that element's sites, in the structure's order.", "The formation energy is relative to fcc Sr (ferromagnetic in r²SCAN, unlike the real metal; the moments lower that metal by about 8 meV per Sr atom), Pu's fitted energy and O₂'s fitted energy.", "Our list of phases has no other structure of this formula, so none was compared.", "The moments on plutonium are the spins alone, without the orbital moment, which opposes the spin and is usually as large or larger. The real moments on plutonium, and their order, may be quite different, or they may vanish.", "Plutonium has no stable isotope, so this crystal is radioactive.", "The formation energy isn't corrected for spin–orbit coupling.", "In our tests on NpO₂ and PuO₂, the gap in r²SCAN+U was 0.9 to 1.4 eV too narrow (against the measured gaps in McCleskey et al., J. Appl. Phys. 113, 013515, 2013).", "r²SCAN+U can choose the wrong magnetic order, or give one to a crystal that really has none.", "With a U, an order of the f orbitals can distort a crystal far more than it really does."], "caution": "Some of these results are doubtful; see the notes after them.", "values": {"formation_energy_eV_per_atom": -2.8, "energy_above_hull_meV_per_atom": 168, "band_gap_eV": 0.83, "gap_is_direct": true, "least_direct_gap_eV": 0.83, "density_g_per_cm3": 7.25, "volume_Å3_per_atom": 16.92, "magnetic_order": "ferromagnetic", "kind_of_order_is_decided_in_this_method": true, "net_moment_μB_per_formula_unit": 10.0, "band_gap_with_spin_orbit_eV": 0.81, "dimensions_of_bonding": 3, "is_polar": false, "nearest_neighbours_Å": {"Pu–O": 1.83, "Sr–O": 2.56}, "neighbours": {"Sr": "8 O (2 at 2.56, 2 at 2.58 and 4 at 2.63 Å) [SrO₈ cube; 4 more O at 3.40 Å]", "Pu1": "6 O (2 at 1.96, 2 at 2.13 and 2 at 2.41 Å) [PuO₆ octahedron, uneven bonds, angles 85 to 95°]", "Pu2": "6 O (2 at 1.83, 2 at 2.13 and 2 at 2.30 Å, the nearest two 180° apart) [PuO₆ octahedron, uneven bonds, angles 83 to 97°]", "O1 and O2": "2 Pu at 2.13 Å (154 to 156° apart) and 1 Sr at 2.56 to 2.58 Å", "O3": "2 Pu at 1.96 and 2.30 Å (157° apart) and 1 Sr at 2.63 Å", "O4": "2 Pu at 1.83 and 2.41 Å (156° apart)"}, "shortest_distances_of_other_pairs_Å": {"Sr–Pu": 3.57}, "lowest_mixture_of_other_formulas": [{"formula": "PuO2", "space_group": "Fm-3m", "share_of_atoms": 0.529, "formation_energy_eV_per_atom": -3.613, "structure_is_from": "the Materials Project"}, {"formula": "SrPuO4", "space_group": "Pbcm", "share_of_atoms": 0.353, "formation_energy_eV_per_atom": -2.991, "structure_is_by_analogy": true}, {"formula": "O2", "share_of_atoms": 0.118}], "energy_above_that_mixture_meV_per_atom": 168}, "structure": {"cell": {"a": 11.601, "b": 8.316, "c": 8.298, "beta": 134.05}, "sites": [["Sr", "2a", 0, 0, 0], ["Pu", "4e", 0.25, 0.25, 0], ["Pu", "4f", 0.25, 0.25, 0.5], ["O", "4i", 0.2324, 0, 0.4316], ["O", "4i", 0.2445, 0, 0.0512], ["O", "8j", 0.0197, 0.2461, 0.821], ["O", "8j", 0.2152, 0.2103, 0.6808]], "relaxed_in": "r²SCAN+U (U = 1 eV on Pu)", "before_relaxation": {"source": "a calculated one from the Alexandria database", "space_group": "I4/mmm", "cell": {"a": 8.346, "c": 8.306}, "sites": [["Sr", "2a", 0, 0, 0], ["Pu", "8f", 0.25, 0.25, 0.25], ["O", "8h", 0.2611, 0.2611, 0], ["O", "16n", 0, 0.2404, 0.2211]]}}, "notes_on_the_results": {"notes": ["The crystal's relaxation moved far from the starting structure.", "The crystal's relaxation began in space group I4/mmm with 17 atoms in the primitive cell, and didn't keep that symmetry.", "Through its 8 O, Sr shares edges with 8 Pu. Through its 6 O, each Pu shares edges with 2 Sr, and corners with 6 Pu (Pu–O–Pu 154 to 157°).", "Occupations of the f shells' natural orbitals, out of 1 for each spin, with U = 1 eV on Pu: Pu1, majority 0.99, 0.98, 0.97, 0.52, 0.32, 0.20, 0.11 and minority 0.28, 0.19, 0.13, 0.09, 0.06, 0.04, 0.00; Pu2, majority 0.99, 0.97, 0.60, 0.39, 0.31, 0.23, 0.14 and minority 0.47, 0.25, 0.21, 0.13, 0.11, 0.07, 0.00. These 5f orbitals are found without spin–orbit coupling, which would mix them, so the real states are combinations of them.", "The electrons with a U may settle in several states, and this is the lowest that a search found in this cell. The orbitals with a U have less symmetry than the starting structure, and the atoms were free to follow.", "The band gap is direct, at the zone-boundary point k = (0, 0, 0.5). Both edges of the gap belong to the majority spin. Here k is in the reciprocal axes of the conventional cell."]}, "run_times": {"relaxation_and_ground_state": ["The learned potential PET-OMat, first guess at the structure, which DFT may not use (17 atoms): 7 s on 4 vCPUs (AMD EPYC).", "r²SCAN+U single point, 12 runs (17 atoms): from 41 s (24 k-points, spin-polarised, light settings) to 4.9 min (32 k-points, spin-polarised) on 4 vCPUs (Intel Xeon), summing to 25 min.", "r²SCAN+U single point, 24 runs (spin-polarised): from 38 s (17 atoms, 32 k-points) to 62 min (68 atoms, 48 k-points) on 16 vCPUs, summing to 2.1 h.", "r²SCAN+U search for the lowest filling of the orbitals, 3 runs (17 atoms, 2×2×2 k-mesh, spin-polarised, light settings): 73 s to 5.9 min each on 4 vCPUs (Intel Xeon), summing to 9.6 min.", "r²SCAN+U relaxation, 3 runs (spin-polarised): from 7.6 min (17 atoms, 4×4×4 k-mesh, 11 steps) to 41 min (17 atoms, 192 k-points, 28 steps) on 16 vCPUs (Intel Xeon), summing to 67 min.", "r²SCAN+U single point with band energies, 4 runs (17 atoms, spin-polarised): from 46 s (45 k-points, bands at 13 k-points) to 3.1 min (192 k-points, bands at 149 k-points) on 16 vCPUs (Intel Xeon), summing to 7.8 min.", "r²SCAN+U+SOC single point with band energies (17 atoms, 45 k-points, bands at 13 k-points): 4.3 min on 16 vCPUs (Intel Xeon).", "Together these used 57 vCPU-hours."]}}